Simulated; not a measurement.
{"formula": "Tm6UO12", "space_group": "R-3", "property": "point defect", "of": {"defect": "interstitial H"}, "method": {"name": "r²SCAN supercell at one k-point, searched from several starting structures in PBEsol, corrected for its size, and set against HSE06's band edges", "program": "VASP 6.6.1, with our DFT code for the band edges and the permittivity, and pydefect 0.10.1 for the correction"}, "notes": ["Charges from +1 to −1 were calculated, in a supercell of 76 atoms whose images lie 9.8 Å apart. There, at one mean-value k-point, away from Γ, VASP relaxed twelve defect structures with PBEsol, and then, with r²SCAN, the best at each charge that the defect held. A relaxation stops, often at its first step in the second functional, once it is predicted to gain under 4 meV more in the first or 8 meV in the second, and that gain is counted. One that runs out of steps may have up to 50 meV left. The size correction (after Kumagai and Oba) uses a static permittivity of 13.9 to 15.1 by axis.", "Only its likeliest places were calculated, so a lower one may have been missed. Only the nearest neighbours are listed, so longer bonds may be left out. HSE06 often makes so wide a gap too narrow, by a few tenths of an eV or, in the widest, by over 2 eV, so levels may lie further from one edge or both than is given, and one just inside the true gap may be missed. The edges' error also passes into the formation energies of charged states, and of those with a shallow or localised carrier.", "The remaining notes are on the crystal's structure and ground state.", "Tm is calculated as trivalent, with its 4f electrons held in the core, so their moment and levels are left out. Its PAW file is pslibrary's, regenerated with an added f projector that was set by agreement with VASP.", "Tm's empty 4f level may really lie below the conduction band, and narrow the gap.", "Where empty 5f levels set the gap, that in r²SCAN can be far narrower than a hybrid functional's, and we haven't tested it against measurement.", "With spin–orbit coupling a gap in r²SCAN is usually too narrow, so it needn't be nearer the real one than the gap without.", "The ground state's values with spin–orbit coupling are our DFT code's without it, plus the changes that VASP finds in r²SCAN, since our DFT code can't add it with our PAW files that hold 4f electrons in the core."], "caution": "Some of these results are doubtful; see the notes after them.", "structure": {"cell": {"a": 9.787, "c": 9.18}, "sites": [["Tm", "18f", 0.0356, 0.2499, 0.6403], ["U", "3a", 0, 0, 0], ["O", "18f", 0.029, 0.2187, 0.3964], ["O", "18f", 0.0331, 0.1976, 0.8851]], "relaxed_in": "r²SCAN", "starting_structure": "a calculated one from the Open Quantum Materials Database"}, "values": {"host_band_gap_eV": 3.72, "stable_charges": [1, 0], "further_charges_may_be_stable": true, "transition_levels": [{"charges": "+1/0", "above_valence_band_eV": 2.68, "below_conduction_band_eV": 1.04, "kind": "electron localised at the defect"}], "formation_energy_with_fermi_level_at_valence_band_top_eV": {"+1": -1.78, "0": 0.9, "-1": 4.83}, "formation_energy_with_fermi_level_in_mid_gap_eV": 0.08, "growth_for_these_energies": {"favours_the_defect": "most", "chemical_potentials_from_elements_at_0_K_eV": {"H": -0.71}, "in_equilibrium_with": ["H₂ gas at 1000 K and 1 bar"]}, "unpaired_electrons": {"+1": 0, "0": 1}, "capture_of_a_carrier": {"charge_before": 0, "captures": "hole", "zero_phonon_line_eV": 2.68, "relaxation_energy_eV": 0.72, "mean_phonon_energy_meV": 77, "huang_rhys_factor": 9.4, "classical_barrier_to_nonradiative_capture_eV": 1.34, "emission_peak_if_radiative_eV": 1.96, "emission_width_at_300_K_eV": 0.58}}, "ground_state": {"method": "r²SCAN", "program": "our DFT code", "energy_above_hull_meV_per_atom": 0, "magnetic_order_without_4f_moments": "none"}, "notes_on_the_results": {"notes": ["Aligned by the mean electrostatic potential, HSE06's valence-band top lies 0.73 eV below r²SCAN's, and its conduction-band bottom 0.88 eV above r²SCAN's, whose gap is 2.11 eV with the supercell's settings. These values leave out spin–orbit coupling, which narrows the ground state's gap by 0.18 eV. The 4f electrons of Tm are held in the core, so any band edge, level or trapping that they would bring is left out. Unless it is said below, a deep level stays put while those edges move, so its depth changes by that edge's shift.", "At the level (+1/0) the electron is localised on a single U (one with 6 O neighbours). Its energy is taken from the orbital that it fills, in the distorted cell with that orbital empty, since r²SCAN would spread it out, and moves with the conduction-band bottom from r²SCAN to HSE06. It isn't known whether the defect can turn negative, since no starting structure put a second electron into the first one's distortion.", "At a charge of +1, it has 1 O at 0.99 Å. At a charge of 0 the defect has the localised electron. 99% of its orbital is on one U. The U's 6 bonds to O, of 2.06 to 2.11 Å, lengthen by 0.06 Å.", "At a charge of −1 it or the atoms near it can rearrange, but the best such structure that was found misses being stable by 0.22 eV where it comes nearest: it has 1 U at 2.29 Å, 3 Tm at 2.32 Å and 6 O at 2.39 to 2.51 Å.", "At a charge of 0 the defect can capture a hole from the valence-band top, which frees 2.68 eV. The atoms then move, by 1.4 amu^½ Å in mass-weighted distance, and give 0.72 eV to phonons, so the emission peaks at 1.96 eV. Of that relaxation, 0.29 eV is the correction for the cell's size, mostly for the ions' polarisation beyond it. The motion and its forces are only those within the cell. By the forces that set off that motion, the phonons' mean energy is 77 meV, and so the Huang–Rhys factor is 9.4. That makes the band 0.55 eV wide at half its height in the cold, and 0.58 eV at 300 K. The two states' parabolas cross 1.3 eV up, which is the classical barrier to capture without light. Any error in HSE06's gap passes into these energies. Stiff modes rule the phonons' mean energy, so the Huang–Rhys factor is a lower bound. The hole is taken from its band's edge, though by this method it first traps itself in this crystal, by 0.65 eV, which would lower the zero-phonon line by as much. In our tests in GaN, this method's emission peaks were 0.15 to 0.9 eV too low.", "Much of the conduction-band bottom lies on U, whose 5f levels r²SCAN misplaces, so the defect's levels are less sure than usual.", "By this method an electron also traps itself in the perfect crystal, by 0.74 eV, so no more than the rest of its depth binds it to the defect.", "H₂ is taken as no richer than at 1000 K and 1 bar, and all else is at 0 K. Steam and hydrogen's other gaseous compounds are counted only as solids at 0 K, so in a crystal that hydrogen reduces easily the true formation energy is higher. With the Fermi level less than 1.78 eV above the valence-band top its energy is below zero, so it would form until it had pushed the Fermi level back.", "The remaining notes are on the crystal's structure and ground state.", "The ground state's band edges weren't searched for again with spin–orbit coupling, so its gap with that may be too wide."], "on_the_method": {"known_error": "This sort of defect wasn't checked systematically, but donors' levels deeper than 0.1 eV were 0.4 eV from measured ones on average, and anion vacancies' 0.6 eV; formation energies were 0.5 eV off for Schottky and Frenkel pairs, nearly all in halides, and a like calculation of neutral oxygen vacancies was 0.8 eV off."}}, "run_times": {"this_property": ["Our DFT code, r²SCAN single point (19 atoms, 54 k-points): 11 s on 4 vCPUs (AMD EPYC).", "Our DFT code, HSE06 single point with band energies (19 atoms, 54 k-points, bands at 1 k-point): 93 s on 16 vCPUs (AMD EPYC).", "Our DFT code, r²SCAN single point with band energies (19 atoms, 100 k-points, bands at 4 k-points): 16 s on 4 vCPUs (AMD EPYC).", "Our DFT code, r²SCAN DFPT Γ-point phonons, permittivity and Born charges with their ground state (19 atoms, 81 k-points, 200-point k-mesh for the field's response in a reduced basis): 10 min on 16 vCPUs (AMD EPYC).", "pydefect, finite-size charge corrections, 19 runs: 2 to 3 s each on 4 vCPUs, summing to 42 s.", "Its runs, timed or not, include those on the perfect crystal, and any on an element, but not those behind its hull of competing phases."]}}